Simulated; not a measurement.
{"formula": "C12H11BrN2O", "space_group": "P-1", "property": "Bader charges", "method": {"name": "r²SCAN+rVV10, with Bader's analysis of the density", "program": "our DFT code", "known_error": "In our tests on over 100 crystals, our DFT code's and VASP's mean charges of an element differed by 0.01 e in the median, and by about 0.3 e at most, in perchlorates, where our DFT code's match a calculation with all the electrons."}, "notes": ["Sites are numbered by element in the order of the structure's list, and are given only where an element's atoms differ by 0.05 e or more.", "A Bader charge is not an oxidation state: in a salt it's usually smaller, and in an alloy it also counts how the atoms share the space.", "Our own script averages the atoms' charges, and gives any maximum of the density on a bond between two like atoms of a non-metal or metalloid to those atoms.", "The remaining notes are on the crystal's structure and ground state.", "In a crystal of molecules, the gap in r²SCAN+rVV10 was typically 35 to 45% narrower than by G₀W₀ in our tests."], "values": {"mean_charges_e": {"C": 0.26, "H": 0.07, "O": -1.26, "N": -1.28, "Br": -0.1}, "charges_of_unlike_sites_e": {"C1": 0.05, "C2": -0.01, "C3": 0.34, "C4": 1.87, "C5": -0.11, "C6": -0.02, "C7": 0.01, "C8": -0.04, "C9": 0.44, "C10": 0.62, "C11": -0.02, "C12": 0.0, "H1": 0.11, "H2": 0.11, "H3": 0.09, "H4": 0.04, "H5": 0.07, "H6": 0.12, "H7": 0.03, "H8": 0.04, "H9": 0.1, "H10": 0.05, "H11": 0.05}, "mean_basin_volumes_Å3": {"C": 9.8, "H": 6.3, "O": 16.7, "N": 13.8, "Br": 37.4}}, "structure": {"cell": {"a": 7.043, "b": 7.16, "c": 11.742, "alpha": 96.66, "beta": 108.75, "gamma": 101.04}, "sites": [["C", "2i", 0.0022, 0.4786, 0.2527], ["C", "2i", 0.0344, 0.1501, 0.2053], ["C", "2i", 0.0555, 0.6981, 0.8271], ["C", "2i", 0.14, 0.7379, 0.0478], ["C", "2i", 0.1478, 0.4973, 0.3682], ["C", "2i", 0.1844, 0.1756, 0.3204], ["C", "2i", 0.2412, 0.3493, 0.4034], ["C", "2i", 0.3696, 0.1702, 0.6942], ["C", "2i", 0.4109, 0.7327, 0.9619], ["C", "2i", 0.4791, 0.7867, 0.1775], ["C", "2i", 0.4762, 0.7188, 0.8533], ["C", "2i", 0.4507, 0.2399, 0.9211], ["H", "2i", 0.0095, 0.9852, 0.8594], ["H", "2i", 0.0607, 0.4014, 0.7767], ["H", "2i", 0.2568, 0.0583, 0.3449], ["H", "2i", 0.2375, 0.0511, 0.6824], ["H", "2i", 0.3562, 0.369, 0.4937], ["H", "2i", 0.2903, 0.2345, 0.9077], ["H", "2i", 0.3051, 0.295, 0.6733], ["H", "2i", 0.4078, 0.576, 0.7943], ["H", "2i", 0.3564, 0.2561, 0.1164], ["H", "2i", 0.4248, 0.8233, 0.797], ["H", "2i", 0.4446, 0.136, 0.6293], ["O", "2i", 0.0463, 0.284, 0.9727], ["N", "2i", 0.209, 0.7239, 0.9467], ["N", "2i", 0.2837, 0.7784, 0.1628], ["Br", "2i", 0.2188, 0.7329, 0.4826]], "relaxed_in": "r²SCAN+rVV10", "starting_structure": "a measured one from the Crystallography Open Database"}, "ground_state": {"method": "r²SCAN+rVV10", "program": "our DFT code", "energy_above_hull_meV_per_atom": 235, "magnetic_order": "none"}, "notes_on_the_results": {"notes": ["The remaining notes are on the crystal's structure and ground state.", "Its volume ends 8% smaller than in the measured structure from which it began. The calculation leaves out thermal and zero-point expansion."]}, "run_times": {"this_property": ["Our DFT code, r²SCAN+rVV10 single point with Bader charges (54 atoms, 84 k-points): 44 s on 16 vCPUs (Intel Xeon)."]}}